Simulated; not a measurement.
{"formula": "TaPtTe5", "space_group": "Cmcm", "property": "relaxed structure and formation energy", "method": {"name": "r²SCAN+rVV10", "program": "our DFT code", "known_error": "On layered crystals in our tests, it missed measured formation enthalpies by 0.08 eV per atom and volumes by 1.9% on average. Its competing phases and elements may have used any of our builds. Put on one zero, their energies agreed within 0.13 meV per atom in nine of ten, but about one magnetic run in fifty ended in another state."}, "notes": ["A learned potential took the relaxation's first steps, and DFT finished it. No distortion of lower symmetry was looked for, except any that an order of spins or orbitals brings, so the crystal may be unstable against one.", "The values with spin–orbit coupling rest on a further run, with no atom moved. All the others leave it out. In our tests on six compounds, our DFT code and VASP differed by 0.01 eV per atom on average in the coupling's effect on the formation energy.", "The hull is built from a list of measured and predicted phases of these elements, in the same method. Most of those were relaxed by a learned potential and then loosely by DFT, which in a few left the potential's cell as it was.", "In our tests the cohesive energies of 22 transition metals missed by 0.4 eV per atom on average, and a compound carries its elements' errors in proportion.", "The states at the Fermi level are averaged over about 0.1 eV.", "A label such as Te1 counts that element's sites, in the structure's order.", "The formation energy is relative to fcc Pt, bcc Ta and trigonal Te.", "Our list of phases has no other structure of this formula, so none was compared."], "structure": {"cell": {"a": 3.746, "b": 13.607, "c": 15.502}, "sites": [["Pt", "4a", 0, 0, 0], ["Ta", "4c", 0, 0.4898, 0.25], ["Te", "4c", 0, 0.8334, 0.25], ["Te", "8f", 0, 0.0999, 0.1483], ["Te", "8f", 0, 0.3918, 0.0806]], "relaxed_in": "r²SCAN+rVV10", "before_relaxation": {"source": "a calculated one from the Materials Project", "space_group": "Cmcm", "cell": {"a": 3.772, "b": 14.084, "c": 15.548}, "sites": [["Pt", "4a", 0, 0, 0], ["Ta", "4c", 0, 0.4924, 0.25], ["Te", "4c", 0, 0.8407, 0.25], ["Te", "8f", 0, 0.0982, 0.1476], ["Te", "8f", 0, 0.3968, 0.081]]}}, "values": {"formation_energy_eV_per_atom": -0.39, "energy_above_hull_meV_per_atom": 0, "cohesive_energy_eV_per_atom": 4.24, "band_gap_eV": 0.0, "states_at_fermi_level_per_eV_per_atom": 0.2, "unenhanced_sommerfeld_coefficient_mJ_per_K2_per_mol_of_atoms": 0.47, "density_g_per_cm3": 8.52, "volume_Å3_per_atom": 28.22, "magnetic_order": "none", "formation_energy_with_spin_orbit_eV_per_atom": -0.376, "band_gap_with_spin_orbit_eV": 0.0, "states_at_fermi_level_with_spin_orbit_per_eV_per_atom": 0.21, "dimensions_of_bonding": 2, "is_polar": false, "nearest_neighbours_Å": {"Pt–Te": 2.67, "Ta–Te": 2.83}, "neighbours": {"Pt": "6 Te (2 at 2.67 and 4 at 2.69 Å) [PtTe₆ octahedron, angles 83 to 97°]", "Ta": "8 Te (2 at 2.83, 4 at 2.87 and 2 at 2.95 Å)", "Te1": "2 Ta at 2.83 Å (83° apart) and 4 Te at 3.32 Å", "Te2": "1 Pt at 2.67 Å, 2 Ta at 2.87 Å and 1 Te at 3.15 Å", "Te3": "2 Pt at 2.69 Å, 1 Ta at 2.95 Å and 2 Te at 3.32 Å"}, "shortest_distances_of_other_pairs_Å": {"Pt–Pt": 3.75, "Ta–Ta": 3.75}, "lowest_mixture_of_other_formulas": [{"formula": "Ta4Pt3Te16", "space_group": "C2/m", "share_of_atoms": 0.548, "formation_energy_eV_per_atom": -0.399, "structure_is_by_analogy": true}, {"formula": "TaTe4", "space_group": "P4/ncc", "share_of_atoms": 0.238, "formation_energy_eV_per_atom": -0.297, "structure_is_from": "the Materials Project"}, {"formula": "PtTe2", "space_group": "P-3m1", "share_of_atoms": 0.214, "formation_energy_eV_per_atom": -0.427, "structure_is_from": "the Materials Project"}], "energy_above_that_mixture_meV_per_atom": -9}, "notes_on_the_results": {"notes": ["Through its 6 Te, Pt shares edges with 2 Pt and 4 Ta. Through its 8 Te, Ta shares faces with 2 Ta, and edges with 4 Pt.", "The strongest bonds, judged by their lengths, form layers, and the shortest contact between those is Te–Te at 4.01 Å.", "No lower state came from starting with parallel spins.", "Its electrons could fill whole bands, but these overlap the next by at least 1.92 eV."]}, "run_times": {"relaxation_and_ground_state": ["Our DFT code, r²SCAN+rVV10 single point, 3 runs (14 atoms): from 22 s (96 k-points, spin-polarised, light settings) to 66 s (24 k-points, spin-polarised) on 4 vCPUs, summing to 1.9 min.", "Our DFT code, r²SCAN+rVV10 single point (14 atoms, 96 k-points, spin-polarised, light settings): 13 s on 16 vCPUs (AMD EPYC).", "Our DFT code, r²SCAN+rVV10 relaxation (14 atoms, 120 k-points, 7 steps): 2.7 min on 4 vCPUs (AMD EPYC 7R43).", "Our DFT code, r²SCAN+rVV10 relaxation (14 atoms, 324 k-points, 6 steps): 5 s on one H100 GPU.", "Our DFT code, r²SCAN+rVV10 single point with band energies (14 atoms, 225 k-points, bands at 130 k-points): 3 s on one H100 GPU.", "Our DFT code, r²SCAN+rVV10 single point with density of states (14 atoms, 54 k-points, 432-point k-mesh for the density of states): 45 s on 4 vCPUs (Intel Xeon 6975P-C).", "Our DFT code, r²SCAN+rVV10+SOC single point with density of states (14 atoms, 54 k-points, 432-point k-mesh for the density of states): 5 s on one H100 GPU.", "Together these used 25 vCPU-minutes and 13 s of an H100."]}}